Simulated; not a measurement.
{"formula": "AgBi2InS5", "space_group": "Cmc2_1", "property": "Bader charges", "method": {"name": "r²SCAN, with Bader's analysis of the density", "program": "our DFT code", "known_error": "In our tests on over 100 crystals, our DFT code's and VASP's mean charges of an element differed by 0.01 e in the median, and by about 0.3 e at most, in perchlorates, where our DFT code's match a calculation with all the electrons."}, "notes": ["Sites are numbered by element in the order of the structure's list, and are given only where an element's atoms differ by 0.05 e or more.", "A Bader charge is not an oxidation state: in a salt it's usually smaller, and in an alloy it also counts how the atoms share the space.", "Our own script averages the atoms' charges, and gives any maximum of the density on a bond between two like atoms of a non-metal or metalloid to those atoms.", "The values leave out spin–orbit coupling.", "The remaining notes are on the crystal's structure and ground state.", "r²SCAN puts Cu's and Ag's filled d levels too high, so such a compound's gap is typically 0.6 to 1.1 eV too narrow, and can close.", "With spin–orbit coupling a gap in r²SCAN is usually too narrow, so it needn't be nearer the real one than the gap without."], "structure": {"cell": {"a": 3.923, "b": 17.691, "c": 12.714}, "sites": [["Ag", "4a", 0, 0.0124, 0], ["Bi", "4a", 0, 0.347, 0.2778], ["Bi", "4a", 0, 0.4047, 0.7338], ["In", "4a", 0, 0.2937, 0.9828], ["S", "4a", 0, 0.0033, 0.6972], ["S", "4a", 0, 0.1453, 0.924], ["S", "4a", 0, 0.2064, 0.329], ["S", "4a", 0, 0.2192, 0.6136], ["S", "4a", 0, 0.4347, 0.9328]], "relaxed_in": "r²SCAN", "starting_structure": "a calculated one from the Alexandria database"}, "values": {"mean_charges_e": {"Ag": 0.43, "Bi": 1.32, "In": 1.42, "S": -0.9}, "charges_of_unlike_sites_e": {"S1": -0.87, "S2": -0.85, "S3": -0.93, "S4": -1.0, "S5": -0.83}, "mean_basin_volumes_Å3": {"Ag": 21.5, "Bi": 24.4, "In": 16.0, "S": 26.9}}, "ground_state": {"method": "r²SCAN", "program": "our DFT code", "energy_above_hull_meV_per_atom": 46, "magnetic_order": "none"}, "run_times": {"this_property": ["Our DFT code, r²SCAN single point with Bader charges (18 atoms, 120 k-points): 22 s on 16 vCPUs (AMD EPYC)."]}}